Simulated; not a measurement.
{"material": "monolayer BiOBr on Ru(0001)", "family": "contacts to monolayer semiconductors", "design": {"channel": "BiOBr", "contact": "Ru", "face": null}, "system": "monolayer BiOBr on Ru(0001)", "channel": "BiOBr", "contact": "Ru", "contact_structure": "hcp", "contact_face": "(0001)", "method": "One unstrained sheet on a slab of the contact, relaxed in r²SCAN+rVV10 by our DFT code, with 0.1 eV of Gaussian smearing, from a structure that the learned potential PET-MAD had chosen and relaxed. The Fermi level and the electrostatic potential are from r²SCAN+rVV10 single points in our DFT code. The work of separation is from r²SCAN+rVV10 single points on the whole and its two parts, in our DFT code. The free sheet's HSE06 band edges, from our DFT code, with spin–orbit shifts from HSE06 runs with and without the coupling in our DFT code, are placed by the electrostatic potential at the sheet's innermost atoms. The values are the cells' weighted mean. The check against measurements used spin–orbit shifts from r²SCAN+rVV10 in VASP, and wasn't repeated with the shifts that are used here.", "check_against_measurements": {"summary": "Against published spectra of 18 monolayers on clean conductors (such as those of Bruix et al.), hole barriers were 0.20 eV off (root mean square, and 0.64 at worst), and the change from one channel to another 0.13 eV off, while three monolayer transistors' electron barriers (Xing et al. and Liu et al.) were 0.16 to 0.63 eV under the calculated ones. The change from one contact to another is much less sure: in those spectra it was 0.23 eV off, no better than predicting no change (0.20), and in devices, mostly of thicker flakes that were calculated as one sheet, it was 0.34 eV off against 0.42, a gain that rests on one laboratory's series, with only 5 of 14 large calculated changes measured at half their size or more. One more measured contact gave no result, as its relaxation didn't settle. A later comparison, with one spectrum each of MoSSe, WSSe, PtTe₂, phosphorene, arsenene and PbI₂ (such as that of Sakano et al.), was worse: their hole barriers were 0.38 eV off (0.73 for phosphorene), and a change of channel 0.41 eV, against 0.73 for predicting none. Beyond those, only the dichalcogenides of Mo and W, PtSe₂, InSe and GaSe were compared. The other properties, the metallic compounds and most of the other contacts weren't.", "properties": {"electron barrier": {"bar": "missed, with an error of 0.23 eV in a change of contact in spectra, against 0.20 for predicting no change, though it met the bar in devices and, over all the spectra, for a change of channel", "least_change_taken_as_resolved": "0.45 eV"}, "hole barrier": {"bar": "missed, with an error of 0.23 eV in a change of contact in spectra, against 0.20 for predicting no change, though it met the bar in devices and, over all the spectra, for a change of channel", "least_change_taken_as_resolved": "0.45 eV"}}, "failed": {"a barrier's change between two contacts, against spectra": "an error in a change of 0.23 eV, against a bar of 0.40 and 0.20 for predicting no change, though it beat that against devices"}}, "limits": "This is an ideal, clean and static contact to an undoped sheet, unlike a metal that is evaporated straight onto one. The free sheet's edges are moved rigidly, which leaves out the contact's screening of the gap and the mixing of their states. Barriers read from transistors can be far lower. Only pure Fe, Co and Ni have spin, and no charge density wave is looked for, though a contact's free top layer can relax into one. The sheet can shift one thin slab's work function by up to about 0.3 eV.", "caution": "Some of these results are doubtful; see the notes after them.", "definitions": "The electron barrier is the sheet's conduction edge less the Fermi level, and the hole barrier the Fermi level less its valence edge. The spacing is between the two facing planes of atoms. The work of separation parts the two without letting either relax.", "free_sheet": {"structure": "matlockite type", "lattice_A": [3.898, 3.898], "ionisation_energy_eV": 7.879, "electron_affinity_eV": 4.886}, "values": {"electron_barrier_eV": -0.598, "hole_barrier_eV": 3.591, "work_function_of_slab_underside_eV": 5.126, "vacuum_level_change_on_adding_sheet_eV": -0.795, "rigid_work_of_separation_J_per_m2": 0.61, "spacing_between_outer_planes_A": 2.579}, "cells": [{"contact_thickness": "5 planes", "contact_strains": [0.0224, -0.0162], "area_A2": 75.99, "weight": 0.5, "values": {"electron_barrier_eV": -0.585, "hole_barrier_eV": 3.579, "work_function_of_slab_underside_eV": 5.136, "vacuum_level_change_on_adding_sheet_eV": -0.793, "rigid_work_of_separation_J_per_m2": 0.625, "spacing_between_outer_planes_A": 2.58}, "largest_force_eV_per_A": 0.039, "structure_from_learned_potential": {"cell_A": [[3.898, 3.898, 0.0], [-11.695, 7.797, 0.0], [0.0, 0.0, 30.845]], "symbols": ["Bi", "Br", "Bi", "O", "O", "Br", "Bi", "Br", "Bi", "O", "O", "Br", "Bi", "Br", "Bi", "O", "O", "Br", "Bi", "Br", "Bi", "O", "O", "Br", "Bi", "Br", "Bi", "O", "O", "Br", "Ru", "Ru", "Ru", "Ru", "Ru", "Ru", "Ru", "Ru", "Ru", "Ru", "Ru", "Ru", "Ru", "Ru", "Ru", "Ru", "Ru", "Ru", "Ru", "Ru", "Ru", "Ru", "Ru", "Ru", "Ru", "Ru", "Ru", "Ru", "Ru", "Ru", "Ru", "Ru", "Ru", "Ru", "Ru", "Ru", "Ru", "Ru", "Ru", "Ru", "Ru", "Ru", "Ru", "Ru", "Ru", "Ru", "Ru", "Ru", "Ru", "Ru", "Ru", "Ru", "Ru", "Ru", "Ru", "Ru", "Ru", "Ru", "Ru", "Ru"], "positions_A": [[-9.474, 8.737, 22.188], [-7.507, 10.675, 23.784], [-7.545, 10.703, 19.695], [-9.476, 10.698, 20.92], [-7.522, 8.751, 20.888], [-9.546, 8.865, 18.022], [-5.579, 4.85, 22.242], [-3.654, 6.814, 23.823], [-3.607, 6.777, 19.733], [-5.584, 6.785, 20.932], [-3.629, 4.838, 20.982], [-5.576, 4.701, 18.038], [-5.583, 8.747, 22.192], [-3.641, 10.709, 23.785], [-3.614, 10.674, 19.698], [-5.566, 10.694, 20.886], [-3.617, 8.742, 20.923], [-5.444, 8.694, 18.02], [-1.673, 0.941, 22.238], [0.298, 2.86, 23.82], [0.254, 2.914, 19.726], [-1.681, 2.891, 20.98], [0.262, 0.934, 20.925], [-1.811, 0.947, 18.028], [-1.686, 4.833, 22.266], [0.274, 6.784, 23.845], [0.26, 6.784, 19.765], [-1.684, 6.783, 20.983], [0.263, 4.835, 20.978], [-1.649, 4.872, 18.067], [-7.168, 9.114, 15.394], [-4.593, 8.445, 15.448], [-9.08, 7.173, 15.396], [-6.517, 6.527, 15.395], [-3.918, 5.868, 15.398], [-1.332, 5.195, 15.46], [1.319, 4.582, 15.452], [-5.841, 3.951, 15.453], [-3.262, 3.266, 15.396], [-0.655, 2.618, 15.399], [1.928, 1.94, 15.447], [-0.009, -0.008, 15.4], [-6.064, 8.014, 13.364], [-3.465, 7.364, 13.364], [-8.014, 6.064, 13.364], [-5.414, 5.414, 13.364], [-2.816, 4.765, 13.364], [-0.217, 4.115, 13.364], [2.382, 3.465, 13.364], [-0.866, 6.714, 13.364], [-2.166, 2.166, 13.364], [0.433, 1.516, 13.364], [-8.663, 8.663, 13.364], [-6.714, 10.612, 13.364], [-7.147, 9.096, 11.21], [-4.548, 8.447, 11.21], [-9.096, 7.147, 11.21], [-6.497, 6.497, 11.21], [-3.898, 5.848, 11.21], [-1.3, 5.198, 11.21], [1.3, 4.548, 11.21], [-5.848, 3.898, 11.21], [-3.249, 3.249, 11.21], [-0.65, 2.599, 11.21], [1.949, 1.949, 11.21], [0.0, 0.0, 11.21], [-6.064, 8.014, 9.058], [-3.465, 7.364, 9.058], [-8.014, 6.064, 9.058], [-5.414, 5.414, 9.058], [-2.816, 4.765, 9.058], [-0.217, 4.115, 9.058], [2.382, 3.465, 9.058], [-0.866, 6.714, 9.058], [-2.166, 2.166, 9.058], [0.433, 1.516, 9.058], [-8.663, 8.663, 9.058], [-6.714, 10.612, 9.058], [-7.147, 9.096, 7.0], [-4.548, 8.447, 7.0], [-9.096, 7.147, 7.0], [-6.497, 6.497, 7.0], [-3.898, 5.848, 7.0], [-1.3, 5.198, 7.0], [1.3, 4.548, 7.0], [-5.848, 3.898, 7.0], [-3.249, 3.249, 7.0], [-0.65, 2.599, 7.0], [1.949, 1.949, 7.0], [0.0, 0.0, 7.0]]}, "structure_after_dft": {"cell_A": [[3.898, 3.898, 0.0], [-11.695, 7.797, 0.0], [0.0, 0.0, 30.845]], "symbols": ["Bi", "Br", "Bi", "O", "O", "Br", "Bi", "Br", "Bi", "O", "O", "Br", "Bi", "Br", "Bi", "O", "O", "Br", "Bi", "Br", "Bi", "O", "O", "Br", "Bi", "Br", "Bi", "O", "O", "Br", "Ru", "Ru", "Ru", "Ru", "Ru", "Ru", "Ru", "Ru", "Ru", "Ru", "Ru", "Ru", "Ru", "Ru", "Ru", "Ru", "Ru", "Ru", "Ru", "Ru", "Ru", "Ru", "Ru", "Ru", "Ru", "Ru", "Ru", "Ru", "Ru", "Ru", "Ru", "Ru", "Ru", "Ru", "Ru", "Ru", "Ru", "Ru", "Ru", "Ru", "Ru", "Ru", "Ru", "Ru", "Ru", "Ru", "Ru", "Ru", "Ru", "Ru", "Ru", "Ru", "Ru", "Ru", "Ru", "Ru", "Ru", "Ru", "Ru", "Ru"], "positions_A": [[-9.449, 8.755, 22.13], [-7.491, 10.692, 23.722], [-7.524, 10.723, 19.632], [-9.458, 10.719, 20.88], [-7.508, 8.774, 20.853], [-9.491, 8.815, 17.998], [-5.554, 4.875, 22.154], [-3.635, 6.833, 23.732], [-3.589, 6.817, 19.655], [-5.568, 6.807, 20.872], [-3.607, 4.867, 20.899], [-5.566, 4.799, 18.016], [-5.57, 8.766, 22.126], [-3.617, 10.715, 23.717], [-3.603, 10.694, 19.629], [-5.549, 10.717, 20.853], [-3.605, 8.76, 20.874], [-5.507, 8.753, 17.998], [-1.65, 0.973, 22.159], [0.296, 2.904, 23.736], [0.295, 2.933, 19.659], [-1.651, 2.916, 20.899], [0.284, 0.958, 20.878], [-1.694, 0.963, 17.993], [-1.666, 4.856, 22.163], [0.289, 6.818, 23.746], [0.279, 6.806, 19.661], [-1.662, 6.812, 20.901], [0.293, 4.867, 20.903], [-1.63, 4.894, 18.078], [-7.185, 9.094, 15.429], [-4.582, 8.432, 15.451], [-9.066, 7.178, 15.427], [-6.512, 6.535, 15.422], [-3.925, 5.862, 15.42], [-1.326, 5.201, 15.467], [1.284, 4.564, 15.452], [-5.843, 3.937, 15.455], [-3.259, 3.262, 15.415], [-0.652, 2.623, 15.419], [1.938, 1.963, 15.46], [-0.009, -0.023, 15.42], [-6.064, 8.014, 13.392], [-3.465, 7.364, 13.392], [-8.014, 6.064, 13.392], [-5.414, 5.414, 13.392], [-2.816, 4.765, 13.392], [-0.217, 4.115, 13.392], [2.382, 3.465, 13.392], [-0.866, 6.714, 13.392], [-2.166, 2.166, 13.392], [0.433, 1.516, 13.392], [-8.663, 8.663, 13.392], [-6.714, 10.612, 13.392], [-7.147, 9.096, 11.249], [-4.548, 8.447, 11.249], [-9.096, 7.147, 11.249], [-6.497, 6.497, 11.249], [-3.898, 5.848, 11.249], [-1.3, 5.198, 11.249], [1.3, 4.548, 11.249], [-5.848, 3.898, 11.249], [-3.249, 3.249, 11.249], [-0.65, 2.599, 11.249], [1.949, 1.949, 11.249], [0.0, 0.0, 11.249], [-6.064, 8.014, 9.117], [-3.465, 7.364, 9.117], [-8.014, 6.064, 9.117], [-5.414, 5.414, 9.117], [-2.816, 4.765, 9.117], [-0.217, 4.115, 9.117], [2.382, 3.465, 9.117], [-0.866, 6.714, 9.117], [-2.166, 2.166, 9.117], [0.433, 1.516, 9.117], [-8.663, 8.663, 9.117], [-6.714, 10.612, 9.117], [-7.147, 9.096, 7.071], [-4.548, 8.447, 7.071], [-9.096, 7.147, 7.071], [-6.497, 6.497, 7.071], [-3.898, 5.848, 7.071], [-1.3, 5.198, 7.071], [1.3, 4.548, 7.071], [-5.848, 3.898, 7.071], [-3.249, 3.249, 7.071], [-0.65, 2.599, 7.071], [1.949, 1.949, 7.071], [0.0, 0.0, 7.071]]}}, {"contact_thickness": "6 planes", "contact_strains": [0.0224, -0.0162], "area_A2": 75.99, "weight": 0.5, "values": {"electron_barrier_eV": -0.61, "hole_barrier_eV": 3.604, "work_function_of_slab_underside_eV": 5.117, "vacuum_level_change_on_adding_sheet_eV": -0.797, "rigid_work_of_separation_J_per_m2": 0.594, "spacing_between_outer_planes_A": 2.578}, "largest_force_eV_per_A": 0.023, "structure_from_learned_potential": {"cell_A": [[3.898, 3.898, 0.0], [-11.695, 7.797, 0.0], [0.0, 0.0, 32.98]], "symbols": ["Bi", "Br", "Bi", "O", "O", "Br", "Bi", "Br", "Bi", "O", "O", "Br", "Bi", "Br", "Bi", "O", "O", "Br", "Bi", "Br", "Bi", "O", "O", "Br", "Bi", "Br", "Bi", "O", "O", "Br", "Ru", "Ru", "Ru", "Ru", "Ru", "Ru", "Ru", "Ru", "Ru", "Ru", "Ru", "Ru", "Ru", "Ru", "Ru", "Ru", "Ru", "Ru", "Ru", "Ru", "Ru", "Ru", "Ru", "Ru", "Ru", "Ru", "Ru", "Ru", "Ru", "Ru", "Ru", "Ru", "Ru", "Ru", "Ru", "Ru", "Ru", "Ru", "Ru", "Ru", "Ru", "Ru", "Ru", "Ru", "Ru", "Ru", "Ru", "Ru", "Ru", "Ru", "Ru", "Ru", "Ru", "Ru", "Ru", "Ru", "Ru", "Ru", "Ru", "Ru", "Ru", "Ru", "Ru", "Ru", "Ru", "Ru", "Ru", "Ru", "Ru", "Ru", "Ru", "Ru"], "positions_A": [[-9.471, 8.736, 24.321], [-7.504, 10.674, 25.917], [-7.543, 10.703, 21.828], [-9.474, 10.698, 23.054], [-7.519, 8.75, 23.02], [-9.544, 8.864, 20.154], [-5.577, 4.85, 24.376], [-3.651, 6.814, 25.957], [-3.604, 6.776, 21.866], [-5.581, 6.784, 23.065], [-3.626, 4.837, 23.116], [-5.574, 4.701, 20.171], [-5.58, 8.746, 24.325], [-3.638, 10.708, 25.919], [-3.611, 10.673, 21.831], [-5.564, 10.693, 23.019], [-3.615, 8.741, 23.057], [-5.441, 8.694, 20.154], [-1.67, 0.94, 24.372], [0.301, 2.86, 25.954], [0.256, 2.914, 21.86], [-1.678, 2.891, 23.114], [0.264, 0.933, 23.059], [-1.809, 0.946, 20.16], [-1.683, 4.833, 24.401], [0.276, 6.784, 25.98], [0.263, 6.783, 21.9], [-1.682, 6.782, 23.117], [0.265, 4.835, 23.113], [-1.647, 4.871, 20.201], [-7.168, 9.116, 17.529], [-4.592, 8.446, 17.584], [-9.079, 7.174, 17.531], [-6.516, 6.529, 17.53], [-3.918, 5.869, 17.534], [-1.331, 5.197, 17.596], [1.318, 4.582, 17.587], [-5.84, 3.952, 17.588], [-3.261, 3.266, 17.532], [-0.654, 2.619, 17.534], [1.929, 1.94, 17.582], [-0.008, -0.007, 17.534], [-6.064, 8.014, 15.5], [-3.465, 7.364, 15.5], [-8.014, 6.064, 15.5], [-5.414, 5.414, 15.5], [-2.816, 4.765, 15.5], [-0.217, 4.115, 15.5], [2.382, 3.465, 15.5], [-0.866, 6.714, 15.5], [-2.166, 2.166, 15.5], [0.433, 1.516, 15.5], [-8.663, 8.663, 15.5], [-6.714, 10.612, 15.5], [-7.147, 9.096, 13.339], [-4.548, 8.447, 13.339], [-9.096, 7.147, 13.339], [-6.497, 6.497, 13.339], [-3.898, 5.848, 13.339], [-1.3, 5.198, 13.339], [1.3, 4.548, 13.339], [-5.848, 3.898, 13.339], [-3.249, 3.249, 13.339], [-0.65, 2.599, 13.339], [1.949, 1.949, 13.339], [0.0, 0.0, 13.339], [-6.064, 8.014, 11.217], [-3.465, 7.364, 11.217], [-8.014, 6.064, 11.217], [-5.414, 5.414, 11.217], [-2.816, 4.765, 11.217], [-0.217, 4.115, 11.217], [2.382, 3.465, 11.217], [-0.866, 6.714, 11.217], [-2.166, 2.166, 11.217], [0.433, 1.516, 11.217], [-8.663, 8.663, 11.217], [-6.714, 10.612, 11.217], [-7.147, 9.096, 9.056], [-4.548, 8.447, 9.056], [-9.096, 7.147, 9.056], [-6.497, 6.497, 9.056], [-3.898, 5.848, 9.056], [-1.3, 5.198, 9.056], [1.3, 4.548, 9.056], [-5.848, 3.898, 9.056], [-3.249, 3.249, 9.056], [-0.65, 2.599, 9.056], [1.949, 1.949, 9.056], [0.0, 0.0, 9.056], [-6.064, 8.014, 7.0], [-3.465, 7.364, 7.0], [-8.014, 6.064, 7.0], [-5.414, 5.414, 7.0], [-2.816, 4.765, 7.0], [-0.217, 4.115, 7.0], [2.382, 3.465, 7.0], [-0.866, 6.714, 7.0], [-2.166, 2.166, 7.0], [0.433, 1.516, 7.0], [-8.663, 8.663, 7.0], [-6.714, 10.612, 7.0]]}, "structure_after_dft": {"cell_A": [[3.898, 3.898, 0.0], [-11.695, 7.797, 0.0], [0.0, 0.0, 32.98]], "symbols": ["Bi", "Br", "Bi", "O", "O", "Br", "Bi", "Br", "Bi", "O", "O", "Br", "Bi", "Br", "Bi", "O", "O", "Br", "Bi", "Br", "Bi", "O", "O", "Br", "Bi", "Br", "Bi", "O", "O", "Br", "Ru", "Ru", "Ru", "Ru", "Ru", "Ru", "Ru", "Ru", "Ru", "Ru", "Ru", "Ru", "Ru", "Ru", "Ru", "Ru", "Ru", "Ru", "Ru", "Ru", "Ru", "Ru", "Ru", "Ru", "Ru", "Ru", "Ru", "Ru", "Ru", "Ru", "Ru", "Ru", "Ru", "Ru", "Ru", "Ru", "Ru", "Ru", "Ru", "Ru", "Ru", "Ru", "Ru", "Ru", "Ru", "Ru", "Ru", "Ru", "Ru", "Ru", "Ru", "Ru", "Ru", "Ru", "Ru", "Ru", "Ru", "Ru", "Ru", "Ru", "Ru", "Ru", "Ru", "Ru", "Ru", "Ru", "Ru", "Ru", "Ru", "Ru", "Ru", "Ru"], "positions_A": [[-9.449, 8.763, 24.246], [-7.496, 10.71, 25.834], [-7.52, 10.728, 21.749], [-9.456, 10.725, 22.99], [-7.503, 8.78, 22.97], [-9.492, 8.815, 20.113], [-5.55, 4.881, 24.272], [-3.62, 6.824, 25.85], [-3.587, 6.824, 21.774], [-5.565, 6.814, 22.993], [-3.606, 4.873, 23.017], [-5.566, 4.805, 20.129], [-5.565, 8.773, 24.245], [-3.622, 10.733, 25.835], [-3.599, 10.703, 21.748], [-5.546, 10.722, 22.97], [-3.602, 8.768, 22.993], [-5.498, 8.763, 20.116], [-1.648, 0.979, 24.269], [0.307, 2.906, 25.846], [0.296, 2.939, 21.773], [-1.647, 2.923, 23.012], [0.287, 0.965, 22.988], [-1.685, 0.973, 20.102], [-1.661, 4.865, 24.28], [0.299, 6.814, 25.86], [0.285, 6.814, 21.777], [-1.659, 6.82, 23.017], [0.296, 4.874, 23.014], [-1.63, 4.904, 20.194], [-7.182, 9.096, 17.546], [-4.584, 8.443, 17.566], [-9.072, 7.182, 17.544], [-6.517, 6.535, 17.538], [-3.924, 5.866, 17.536], [-1.325, 5.206, 17.582], [1.286, 4.568, 17.568], [-5.848, 3.939, 17.571], [-3.264, 3.265, 17.531], [-0.659, 2.626, 17.536], [1.94, 1.962, 17.578], [-0.014, -0.013, 17.536], [-6.064, 8.014, 15.523], [-3.465, 7.364, 15.523], [-8.014, 6.064, 15.523], [-5.414, 5.414, 15.523], [-2.816, 4.765, 15.523], [-0.217, 4.115, 15.523], [2.382, 3.465, 15.523], [-0.866, 6.714, 15.523], [-2.166, 2.166, 15.523], [0.433, 1.516, 15.523], [-8.663, 8.663, 15.523], [-6.714, 10.612, 15.523], [-7.147, 9.096, 13.387], [-4.548, 8.447, 13.387], [-9.096, 7.147, 13.387], [-6.497, 6.497, 13.387], [-3.898, 5.848, 13.387], [-1.3, 5.198, 13.387], [1.3, 4.548, 13.387], [-5.848, 3.898, 13.387], [-3.249, 3.249, 13.387], [-0.65, 2.599, 13.387], [1.949, 1.949, 13.387], [0.0, 0.0, 13.387], [-6.064, 8.014, 11.249], [-3.465, 7.364, 11.249], [-8.014, 6.064, 11.249], [-5.414, 5.414, 11.249], [-2.816, 4.765, 11.249], [-0.217, 4.115, 11.249], [2.382, 3.465, 11.249], [-0.866, 6.714, 11.249], [-2.166, 2.166, 11.249], [0.433, 1.516, 11.249], [-8.663, 8.663, 11.249], [-6.714, 10.612, 11.249], [-7.147, 9.096, 9.121], [-4.548, 8.447, 9.121], [-9.096, 7.147, 9.121], [-6.497, 6.497, 9.121], [-3.898, 5.848, 9.121], [-1.3, 5.198, 9.121], [1.3, 4.548, 9.121], [-5.848, 3.898, 9.121], [-3.249, 3.249, 9.121], [-0.65, 2.599, 9.121], [1.949, 1.949, 9.121], [0.0, 0.0, 9.121], [-6.064, 8.014, 7.086], [-3.465, 7.364, 7.086], [-8.014, 6.064, 7.086], [-5.414, 5.414, 7.086], [-2.816, 4.765, 7.086], [-0.217, 4.115, 7.086], [2.382, 3.465, 7.086], [-0.866, 6.714, 7.086], [-2.166, 2.166, 7.086], [0.433, 1.516, 7.086], [-8.663, 8.663, 7.086], [-6.714, 10.612, 7.086]]}}], "notes_on_the_results": {"notes": ["in the slab's own method the sheet's conduction edge lies at −0.42 eV from the Fermi level, so with 0.1 eV of smearing electrons enter that band and hold the Fermi level there; the electron barrier uses HSE06's edge with its spin–orbit shift, which lies at −0.18 eV from that one", "a negative electron barrier means that there is none, and its size is overstated, by up to 0.18 eV, since in the slab's own method, which has no spin–orbit coupling, that band begins to fill so much later", "some of the sheet's atoms lie about a bond's length from the contact's, so mixed states may lie in its gap"]}, "run_times": ["starting structure from the learned potential PET-MAD, 2 runs (90 to 102 atoms): 70 to 77 s each on 16 vCPUs (AMD EPYC).", "r²SCAN+rVV10 relaxation in our DFT code (90 atoms): 1,077 s on 16 vCPUs (AMD EPYC).", "r²SCAN+rVV10 single point in our DFT code, 2 runs (90 to 102 atoms): 212 to 509 s each on 60 vCPUs (Intel Xeon).", "r²SCAN+rVV10 single points on the whole and its two parts in our DFT code (90 atoms): 322 s on 16 vCPUs (AMD EPYC).", "r²SCAN+rVV10 relaxation in our DFT code (102 atoms): 972 s on 60 vCPUs (Intel Xeon).", "r²SCAN+rVV10 single points on the whole and its two parts in our DFT code (102 atoms): 231 s on 60 vCPUs (Intel Xeon).", "HSE06 run on the free sheet of BiOBr for its spin–orbit shifts, without the coupling, started from r²SCAN, in our DFT code (6 atoms): 557 s on 16 vCPUs (Intel Xeon).", "HSE06 run on the free sheet of BiOBr for its spin–orbit shifts, with the coupling, started from r²SCAN, in our DFT code (6 atoms): 3,389 s on 16 vCPUs (Intel Xeon)."]}